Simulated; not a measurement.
{"formula": "La6BiSe3S2", "space_group": "C2/m", "property": "optical response and colour of a metal", "method": {"name": "r²SCAN+rVV10", "program": "dft", "known_error": "In our tests on 21 metals, its reflectance near 633 nm missed the measured one by 4 percentage points in the median, but by 19 to 28 in copper, TiN and AuAl₂, and in an earlier test by 38 in VN."}, "notes": ["The spectrum is that of independent particles, without local fields or spin–orbit coupling. The free electrons' damping isn't calculated, but taken as 0.1 eV. The transitions between bands are smeared by 0.1 eV, and their lifetimes, which would smooth peaks and dips, are left out.", "A reflectance is a flat surface's at normal incidence, and the colour is that of its mirror reflection in daylight. They and ε are means over polarisations. The film is free-standing and has that mean ε, and the sunlight is AM1.5G. The sphere is far smaller than the wavelength, and a value for a range is a mean over photon energy. The dip is the lowest clear local minimum from 390 to 750 nm, and its place is only rough.", "r²SCAN+rVV10 misplaces the f levels of La, so the transitions from or to them are unreliable.", "The lowest plasmon is taken as the first energy at which ε₁ rises through zero with an ε₂ under 2, or under 5 if that zero is sharp. The strongest peak of energy loss can lie far higher. Over 8 eV ε₁ often grazes zero, so the plasmon can be many eV wide, and another zero could have counted. Its energy hasn't been tested against measurement."], "values": {"unscreened_plasma_energy_of_free_electrons_eV": 3.42, "least_unscreened_plasma_energy_over_polarisations_eV": 3.08, "polarisation_of_plasmon_and_onset": "in the direction in which the crystal conducts best", "lowest_plasmon_eV": 11.16, "interband_onset_eV": null, "reflectance_percent": {"450 nm": 22, "550 nm": 23, "633 nm": 17, "650 nm": 17}, "permittivity_at_633_nm": {"ε1": 1.8, "ε2": 3.1}, "dip_in_reflectance": {"wavelength_nm": 630, "reflectance_percent": 17}, "interband_ε2": {"0.5 eV": 50, "0.75 eV": 15, "1 eV": 6.4, "1.25 eV": 3.8, "1.5 eV": 2.8, "2 eV": 3.1, "3 eV": 4.0, "5 eV": 7.0}, "colour_CIELAB": {"L*": 54, "a*": -10, "b*": -2, "C*": 10}, "sunlight_absorbed_by_an_opaque_piece_percent": 53, "daylight_through_a_10_nm_film_percent": 64, "width_of_hyperbolic_range_eV": 0.0, "absorption_of_a_small_sphere_in_water_um2_per_um3": {"400 to 700 nm": 20, "700 to 1350 nm": 23}, "mean_interband_ε2_from_800_to_2500_nm": 12}, "structure": {"cell": {"a": 18.817, "b": 4.322, "c": 8.651, "beta": 103.33}, "sites": [["La", "4i", 0.1707, 0, 0.5754], ["La", "4i", 0.1732, 0, 0.0993], ["La", "4i", 0.4935, 0, 0.7325], ["Bi", "2a", 0, 0, 0], ["Se", "2c", 0, 0, 0.5], ["Se", "4i", 0.3376, 0, 0.1684], ["S", "4i", 0.3314, 0, 0.6641]], "relaxed_in": "r²SCAN+rVV10", "starting_structure": "a calculated one from the Alexandria database"}, "ground_state": {"method": "r²SCAN+rVV10", "program": "dft", "energy_above_hull_meV_per_atom": 48, "magnetic_order": "none"}, "notes_on_the_results": {"notes": ["The free electrons' plasma energy is 3.42 eV (3.7 along b, 3.4 nearly perpendicular to the bc plane and 3.1 at 6° from c). The plasmon is given for light polarised in the direction in which the crystal conducts best. That polarisation's ε₁ first rises through zero at 1.80 eV, but with an ε₂ of 3.0 that is too damped to count as a plasmon. With such a loss a zero counts only if its width is under a fifth of its energy, and this one's width is 0.62 eV. The lowest zero that is sharp, or has little loss, is the plasmon at 11.16 eV.", "Up to 8 eV, the mean ε₂ of the transitions between bands has local peaks of 5.3 at 2.5 eV and 8.7 at 5.5 eV. For light polarised in the direction in which the crystal conducts best, the ε₂ of the transitions between bands is already over 1 at 0.3 eV, the lowest energy that is looked at, so no onset is given. A clear window, in which it stays under 1 just above the plasmon, is looked for only where the plasmon lies under 5 eV.", "At 633 nm, depending on the polarisation, the reflectance runs from 15 to 18%, a contrast of 3 points.", "Between 0.5 and 5 eV, a small sphere of it in water absorbs with its most prominent peak at 1.54 eV, where its cross-section for each volume is 54 μm² per μm³ and ε is −3.2 + 2.8i for the polarisation that absorbs most. The sphere's plasmon needs ε₁ near −3.5 and a small ε₂.", "From 6.82 eV to 7.27 eV, ε₁ is negative for one polarisation and positive for another, and that is the widest of several such stretches. But to count as hyperbolic it has to be larger in size than ε₂ in both, and no such range is 0.05 eV wide. Within that stretch it comes nearest at 7.00 eV, where ε is −0.66 + 6.1i nearly perpendicular to the ab plane and 0.38 + 6.2i at 4° from a."]}, "run_times": {"this_property": ["r²SCAN+rVV10 single point with independent-particle optics (12 atoms, 200 k-points, 100-point k-mesh for the optics, 237 bands, k·p interpolation between the k-points): 87 s on 16 vCPUs (AMD EPYC)."]}}